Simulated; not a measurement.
{"formula": "Ti2VIr3", "space_group": "Pmmm", "property": "electric field gradients and quadrupole couplings", "method": {"name": "r²SCAN", "program": "dft", "known_error": "These runs use the DFT code's usual PAW data, as the ground state did."}, "notes": ["The gradients are for atoms at rest. Vzz is the tensor's principal value of largest size. A coupling is the size of eQVzz/h, for the isotope's tabulated quadrupole moment Q (Stone, IAEA, INDC(NDS)-0833, 2021). A site's number counts its element's sites in the structure's order.", "Spin–orbit coupling is left out, which can move the gradients at and beside Ir. In our tests it moved some heavy elements' by next to nothing, and Bi's in Bi₂Se₃ by over half.", "The gradients are those of the magnetic state, whose order, uneven filling of the orbitals or slight distortion can give a site a gradient or an asymmetry that the structure's symmetry forbids. Where it makes a site's atoms differ, the largest is given. An NQR line leaves out the hyperfine field of that order, which would split it.", "The remaining notes are on the crystal's structure and ground state.", "r²SCAN can give a metal moments that are too large, or that the real one lacks, and can choose the wrong order."], "caution": "Some of these results are doubtful; see the notes after them.", "values": {"sites": {"Ti": {"Vzz_1e21_V_per_m2": -0.91, "asymmetry": 0.47, "isotope": "49Ti", "quadrupole_coupling_size_MHz": 5.43, "highest_NQR_line_MHz": 1.14}, "V": {"Vzz_1e21_V_per_m2": 1.16, "asymmetry": 0.66, "isotope": "51V", "quadrupole_coupling_size_MHz": 1.45, "highest_NQR_line_MHz": 0.297}, "Ir1": {"Vzz_1e21_V_per_m2": 6.35, "asymmetry": 0.04, "Vzz_axis": "along c", "isotope": "191Ir", "quadrupole_coupling_size_MHz": 125, "highest_NQR_line_MHz": 62.7}, "Ir2": {"Vzz_1e21_V_per_m2": 16.6, "asymmetry": 0.21, "Vzz_axis": "along c", "isotope": "191Ir", "quadrupole_coupling_size_MHz": 327, "highest_NQR_line_MHz": 165}, "Ir3": {"Vzz_1e21_V_per_m2": -3.0, "asymmetry": 0.33, "Vzz_axis": "along a (towards a neighbouring Ir)", "isotope": "191Ir", "quadrupole_coupling_size_MHz": 59.2, "highest_NQR_line_MHz": 30.1}, "Ir4": {"Vzz_1e21_V_per_m2": 3.76, "asymmetry": 0.37, "Vzz_axis": "along c", "isotope": "191Ir", "quadrupole_coupling_size_MHz": 74.1, "highest_NQR_line_MHz": 37.9}}}, "structure": {"cell": {"a": 2.875, "b": 5.772, "c": 10.493}, "sites": [["Ti", "4u", 0, 0.243, 0.3314], ["V", "2m", 0, 0.2735, 0], ["Ir", "1d", 0.5, 0, 0.5], ["Ir", "1h", 0.5, 0.5, 0.5], ["Ir", "2s", 0.5, 0, 0.1475], ["Ir", "2t", 0.5, 0.5, 0.1712]], "relaxed_in": "r²SCAN", "starting_structure": "a calculated one from the Alexandria database"}, "ground_state": {"method": "r²SCAN", "program": "dft", "energy_above_hull_meV_per_atom": 70, "magnetic_order": "ferromagnetic", "kind_of_order_is_decided_in_this_method": false}, "notes_on_the_results": {"notes": ["By Löwdin's projections in the DFT code, Ir1's d orbitals hold 7.99 electrons, and dxy + dx²−y² − (dxz + dyz)/2 − dz² is −0.09, with z along the axis of Vzz; Ir2's d orbitals hold 7.99 electrons, and dxy + dx²−y² − (dxz + dyz)/2 − dz² is −0.05, with z along the axis of Vzz; Ir4's d orbitals hold 7.98 electrons, and dxy + dx²−y² − (dxz + dyz)/2 − dz² is −0.07, with z along the axis of Vzz. These counts move charge from anions to cations, so they compare only between sites with like neighbours, and to about 0.03 electron. A positive imbalance makes Vzz more positive, but uneven p orbitals, which aren't counted, often outweigh it.", "The gradient at Ir1, Ir2, Ir3 and Ir4 is less sure than the known error says.", "At Ti and V, a coarser mesh of k-points may change the gradient by up to a quarter, or by 0.04 × 10²¹ V/m² where it is small.", "The remaining notes are on the crystal's structure and ground state.", "The crystal's relaxation began in space group P4/mmm with 6 atoms in the primitive cell, and didn't keep that symmetry.", "The magnetic order is undecided, since an order that lay near or below parallel spins in rougher runs has no final run on this structure."]}, "run_times": {"this_property": ["r²SCAN single point with electric field gradients (24 atoms, 512 k-points, spin-polarised): 3.9 min on 16 vCPUs (Intel Xeon).", "r²SCAN single point with electric field gradients on a coarser k-mesh as a check (24 atoms, 288 k-points, spin-polarised): 3.1 min on 16 vCPUs (Intel Xeon).", "r²SCAN single point (24 atoms, 288 k-points, spin-polarised): 2.3 min on 16 vCPUs (AMD EPYC).", "Together these used 2.5 vCPU-hours."]}}